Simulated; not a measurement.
{"formula": "Cs2PtSb2", "space_group": "Cmcm", "property": "lattice thermal conductivity", "of": {"temperature_K": 300}, "method": {"name": "harmonic phonons by finite displacements in r²SCAN+rVV10", "program": "Our DFT code for the forces and phonopy 4.13 for the interpolation, with our own scripts for the force constants and sums", "known_error": "In our tests of r²SCAN, 11 of 136 crystals with a measured structure had an imaginary mode, and in 7 crystals whose lowest mode was at 20i to 73i cm⁻¹, VASP's lay within 9 cm⁻¹ of it."}, "notes": ["Wavevectors q are in the reciprocal axes of the conventional cell. After ≡ comes the shortest equivalent one.", "The values leave out spin–orbit coupling.", "The remaining notes are on the crystal's structure and ground state.", "Without spin–orbit coupling, a narrow gap in r²SCAN+rVV10 of a compound of Sb, Te, Hg or Tl can be too wide as well as too narrow."], "structure": {"cell": {"a": 7.438, "b": 15.009, "c": 6.873}, "sites": [["Cs", "4c", 0, 0.1972, 0.25], ["Cs", "4c", 0, 0.6042, 0.25], ["Pt", "4a", 0, 0, 0], ["Sb", "8g", 0.1884, 0.9015, 0.25]], "relaxed_in": "r²SCAN+rVV10", "starting_structure": "a calculated one from the Materials Project"}, "values": {"conductivity_W_per_m_K": null}, "ground_state": {"method": "r²SCAN+rVV10", "program": "our DFT code", "energy_above_hull_meV_per_atom": 0, "magnetic_order": "none"}, "notes_on_the_results": {"notes": ["No conductivity was calculated, since the Boltzmann equation needs every phonon to be real.", "There are imaginary modes at 2 of the 6 wavevectors that were calculated. The lowest calculated mode is 17i cm⁻¹ at q = (1, 0, 1/2) ≡ (0, 1, 1/2). It has 45% of its kinetic energy on Pt, 29% on Cs and 26% on Sb. Pt moves furthest. So the crystal would probably distort at 0 K, unless zero-point motion prevents it. Heat can make such a structure stable, which harmonic phonons can't show."]}, "run_times": {"this_property": ["Our DFT code, r²SCAN+rVV10 single point (10 atoms, 128 k-points): 20 s on 4 vCPUs (AMD EPYC).", "Our DFT code, r²SCAN+rVV10 single point, 47 runs: from 13 s (10 atoms, 128 k-points) to 47 s (20 atoms, 64 k-points) on 16 vCPUs (AMD EPYC), summing to 25 min.", "Our DFT code, r²SCAN DFPT permittivity and Born charges with their ground state (10 atoms, 72 k-points, 252-point k-mesh for the density and further k-points of its own for the field's response): 3.1 min on 16 vCPUs (AMD EPYC).", "phonopy, phonon spectrum and thermal properties from given force constants (10 atoms): 2 s on 4 vCPUs (AMD EPYC).", "phonopy, phonon density of states from given force constants (10 atoms): 2 s on 4 vCPUs (AMD EPYC).", "Together these used 7.6 vCPU-hours."]}}